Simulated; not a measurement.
{"formula": "Nb7B6C3", "space_group": "Cmmm", "property": "surface energy and work function", "of": {"face": "(0 2 1)", "terminations": ["Nb, with C at 0.43 Å beneath it as cut", "Nb, with Nb at 0.50 Å beneath it as cut"]}, "method": {"name": "r²SCAN on a slab", "program": "dft", "known_error": "In our r²SCAN tests, work functions were 0.2 eV too low on average and up to 0.7 (37 faces of 16 crystals), and five elements' mean surface energies within 21% of measurement; compounds' are untested."}, "notes": ["The surface stress is rough: in our test on one face of a metal, it went from 0.8 to 1.9 N/m with the mesh and the thickness.", "The cut isn't flat, but goes round some atoms.", "The cut breaks 35.9 Nb–B (2.35 to 2.80 Å), 32.1 Nb–Nb (3.07 to 3.25 Å) and 11.3 Nb–C (2.26 Å) bonds per nm², for the two new faces together.", "The slab's two sides differ, so its energy and stress are their means, and any pair of numbers is in the order of the terminations.", "The slab is bare and stoichiometric. A learned potential (PET-OMat) chose its cut and starting positions, from which r²SCAN relaxed it, with its middle held. A reconstruction may have been missed, and no other thickness was tried."], "values": {"mean_surface_energy_J_per_m2": 3.45, "work_function_eV": [3.81, 4.28], "mean_tensile_surface_stress_averaged_over_directions_N_per_m": 1.8, "outer_atoms_move_out_from_slab_middle_A": [{"Nb": -0.25}, {"Nb": -0.12}]}, "structure": {"cell": {"a": 3.136, "b": 33.155, "c": 3.246}, "sites": [["Nb", "2a", 0, 0, 0], ["Nb", "4i", 0, 0.1306, 0], ["Nb", "4i", 0, 0.2905, 0], ["Nb", "4j", 0, 0.4323, 0.5], ["B", "4j", 0, 0.1817, 0.5], ["B", "4j", 0, 0.2365, 0.5], ["B", "4j", 0, 0.3477, 0.5], ["C", "2c", 0.5, 0, 0.5], ["C", "4i", 0, 0.066, 0]], "relaxed_in": "r²SCAN", "starting_structure": "a measured one from the Crystallography Open Database", "slab": {"atoms": 64, "thickness_A": 12.7, "surface_cell": {"a": 3.14, "b": 16.96, "gamma": 95.3}}}, "ground_state": {"method": "r²SCAN", "program": "dft", "energy_above_hull_meV_per_atom": 0, "magnetic_order": "none"}, "notes_on_the_results": {"notes": ["Another cut of this face gives 3.48 J/m², as the mean of its two sides."]}, "run_times": {"this_property": ["The learned potential PET-OMat, first guess at the structure, which DFT may not use (16 atoms): 9 s on 4 vCPUs (AMD EPYC).", "The learned potential PET-OMat, screening and relaxations of candidate slabs, 4 runs: from 28 s (at most 112 atoms, 1 face) to 95 s (at most 112 atoms, 13 faces) on 16 vCPUs (Intel Xeon), summing to 3.8 min.", "r²SCAN relaxation in a fixed cell, 4 runs (cell with vacuum): from 23 s (16 atoms, 144 k-points, 7 steps) to 3.2 min (64 atoms, 36 k-points, 7 steps) on 16 vCPUs (AMD EPYC), summing to 7.6 min.", "r²SCAN single point, 7 runs: from 19 s (16 atoms, 306 k-points, cell with vacuum) to 3.4 min (64 atoms, 72 k-points, cell with vacuum) on 16 vCPUs (AMD EPYC), summing to 10 min.", "Together these used 5.7 vCPU-hours.", "These runs were for 4 cuts of its faces together."]}}